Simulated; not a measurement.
{"formula": "Cs2NpF8", "space_group": "I4/mmm", "property": "relaxed structure and formation energy", "method": {"name": "r²SCAN+U (U = 1 eV on Np)", "program": "dft", "known_error": "On 18 oxides and halides of Np and Pu in our tests, each left out of the fit of its elements' energies, it missed measured formation enthalpies by 0.04 eV per atom on average, but, partly against estimated enthalpies, it put some halides 0.05 to 0.27 too low."}, "notes": ["A learned potential took the relaxation's first steps, and DFT finished it. No distortion of lower symmetry was looked for, except any that an order of spins or orbitals brings, so the crystal may be unstable against one.", "The values with spin–orbit coupling rest on a further run, with no atom moved and the spins started along c. All the others leave it out.", "The hull is built from a list of measured and predicted phases of these elements, in the same method. Most of those were relaxed by a learned potential and then loosely by DFT, which in a few left the potential's cell as it was.", "The energies of the metals with a U, and of O₂, F₂ and Cl₂, each have a shift that is fitted to measured formation enthalpies.", "In our tests on halides, partly against estimated enthalpies, the method favoured trivalent Np too much, by up to 0.25 eV per atom, which bears on the energy above the hull.", "The formation energy is relative to bcc Cs, Np's fitted energy and F₂'s fitted energy.", "Our list of phases has no other structure of this formula, so none was compared.", "The moments on neptunium are the spins alone, without the orbital moment, which opposes the spin and is usually as large or larger. The real moments on neptunium, and their order, may be quite different, or they may vanish.", "Neptunium has no stable isotope, so this crystal is radioactive.", "The formation energy isn't corrected for spin–orbit coupling.", "In our tests on NpO₂ and PuO₂, the gap in r²SCAN+U was 0.9 to 1.4 eV too narrow (against the measured gaps in McCleskey et al., J. Appl. Phys. 113, 013515, 2013).", "With spin–orbit coupling a gap in r²SCAN+U is usually too narrow, so it needn't be nearer the real one than the gap without.", "r²SCAN+U can choose the wrong magnetic order, or give one to a crystal that really has none."], "caution": "Some of these results are doubtful; see the notes after them.", "values": {"formation_energy_eV_per_atom": -3.14, "energy_above_hull_meV_per_atom": 0, "band_gap_eV": 1.47, "gap_is_direct": true, "least_direct_gap_eV": 1.47, "density_g_per_cm3": 3.9, "volume_Å3_per_atom": 25.34, "magnetic_order": "ferromagnetic", "kind_of_order_is_decided_in_this_method": false, "net_moment_μB_per_formula_unit": 1.0, "band_gap_with_spin_orbit_eV": 1.28, "dimensions_of_bonding": 3, "is_polar": false, "nearest_neighbours_Å": {"Np–F": 2.12, "Cs–F": 3.05}, "neighbours": {"Cs": "8 F at 3.05 Å", "Np": "8 F at 2.12 Å [NpF₈ cube]", "F": "1 Np at 2.12 Å and 2 Cs at 3.05 Å"}, "lowest_mixture_of_other_formulas": [{"formula": "Cs2NpF7", "space_group": "C2/c", "share_of_atoms": 0.606, "formation_energy_eV_per_atom": -3.413, "structure_is_by_analogy": true}, {"formula": "NpF6", "space_group": "Pnma", "share_of_atoms": 0.212, "formation_energy_eV_per_atom": -3.188, "structure_is_from": "the Materials Project"}, {"formula": "CsF2", "space_group": "I4/mmm", "share_of_atoms": 0.182, "formation_energy_eV_per_atom": -2.063, "structure_is_from": "Alexandria"}], "energy_above_that_mixture_meV_per_atom": -19}, "structure": {"cell": {"a": 7.063, "c": 11.176}, "sites": [["Cs", "4d", 0, 0.5, 0.25], ["Np", "2a", 0, 0, 0], ["F", "16m", 0.1733, 0.1733, 0.1091]], "relaxed_in": "r²SCAN+U (U = 1 eV on Np)", "before_relaxation": {"source": "a guess, made by putting other elements into another crystal's structure, and relaxing or resizing it with learned potentials", "space_group": "I4/mmm", "cell": {"a": 7.007, "c": 11.343}, "sites": [["Cs", "4d", 0, 0.5, 0.25], ["Np", "2a", 0, 0, 0], ["F", "16m", 0.1745, 0.1745, 0.1078]]}}, "notes_on_the_results": {"notes": ["The relaxed crystal is itself among the listed phases, one built by analogy with a form of Na₂UF₈.", "The magnetic order is undecided, since the lowest states are too close to rank with confidence. The spins lie 7.1 Å or more apart and hardly couple, so they would be paramagnetic at all but the lowest temperatures.", "The gap depends on the order: in r²SCAN+U and on the same k-points, another state, with opposed spins and no net moment, has a gap that is 0.07 eV wider.", "Occupations of the f shells' natural orbitals, out of 1 for each spin, with U = 1 eV on Np: Np, majority 0.99, 0.27, 0.26, 0.21 × 2, 0.13 × 2 and minority 0.26, 0.19 × 3, 0.11 × 2, 0.08. These 5f orbitals are found without spin–orbit coupling, which would mix them, so the real states are combinations of them.", "The electrons with a U may settle in several states, and this is the lowest that a search found in this cell.", "The band gap is direct, at the zone-boundary point k = (0, 0, 1). Both edges of the gap belong to the majority spin. Here k is in the reciprocal axes of the conventional cell."]}, "run_times": {"relaxation_and_ground_state": ["The learned potential PET-OMat, first guess at the structure, which DFT may not use (11 atoms): 8 s on 4 vCPUs (AMD EPYC).", "r²SCAN+U single point, 12 runs: from 12 s (11 atoms, 3×3×3 k-mesh, light settings) to 58 s (22 atoms, 16 k-points, spin-polarised, light settings) on 4 vCPUs (Intel Xeon), summing to 6.2 min.", "r²SCAN+U single point, 2 runs (spin-polarised): 26 s (11 atoms, 32 k-points) and 39 s (22 atoms, 64 k-points) on 16 vCPUs (Intel Xeon).", "r²SCAN+U search for the lowest filling of the orbitals, 2 runs (11 atoms, 2×2×2 k-mesh, spin-polarised, light settings): 10 to 12 s each on 4 vCPUs (Intel Xeon).", "r²SCAN+U relaxation (11 atoms, 32 k-points, spin-polarised, 4 steps): 66 s on 4 vCPUs (Intel Xeon).", "r²SCAN+U single point with band energies (11 atoms, 128 k-points, bands at 42 k-points, spin-polarised): 26 s on 16 vCPUs (Intel Xeon).", "r²SCAN+U single point with band energies, 2 runs (11 atoms, spin-polarised): 25 s (3×3×3 k-mesh, bands at 13 k-points) and 40 s (128 k-points, bands at 3 k-points) on 4 vCPUs (Intel Xeon).", "r²SCAN+U+SOC single point with band energies, 2 runs (11 atoms, 3×3×3 k-mesh): 44 s (bands at 13 k-points) and 1.9 min (with a search for the band edges over many further k-points) on 16 vCPUs (Intel Xeon).", "Together these used 1.7 vCPU-hours."]}}